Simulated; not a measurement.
{"material": "amorphous Ga₂₂Se₇₈", "family": "selector and phase-change alloys", "design": {"base": "Se", "second": "Ga", "second_percent": 22, "third": null, "third_percent": 0, "fourth": null, "fourth_percent": 0}, "nominal_atomic_percent": {"Ga": 22.0, "Se": 78.0}, "method": "One cell of this glass. A learned potential (a NEP) made a melt of about 100 atoms at 1400 K. The DFT code then cooled it on r²SCAN+rVV10's own forces, from 1200 to 300 K at 14 K/ps under 0.3 GPa, at Γ, with large-core PAW datasets, a cutoff of 300 eV, a smearing of 0.15 eV, steps of 10 fs and a loose convergence of the electrons. It then relaxed the atoms and the volume at 0 K, with its usual datasets. One cell's values scatter about the glass's. The load was chosen to bring six trial glasses near their measured densities when a learned potential cooled them. So fast a quench leaves more disorder than a real glass has, and the composition may really crystallise or unmix. The DFT code calculated the cells in r²SCAN+rVV10 at Γ, without spin. A cell counts as relaxed if no force is over 0.15 eV/Å. A learned potential proposes how the ions follow a strain or a field, and directions in which it slides are pinned. That can leave one cell's modulus a fifth too high. The moduli are Voigt's averages, an upper bound. Neighbours are counted within 0.4 Å of the sum of their covalent radii but not across four-membered rings, and their means are over the atoms. The mean bond length averages each kind of bond's median. The formation energy is from the elements' crystals, in the same build and at the same cutoff but on their own k-meshes, with no correction. The electrons' responses are plain r²SCAN's. ε∞ and the Born charges are by perturbation theory, on a shifted 2×2×2 mesh. The spectrum is the DFT code's, of independent electrons on a 2×2×2 mesh, with the empty bands raised by HSE06's shift. Tauc's line is fitted where α is 100,000 to 400,000 per cm. The index is at 1550 nm, from that spectrum alone. The index leaves out the defects' absorption, below the Tauc gap or under 0.25 eV in r²SCAN. From that cut up to the foot of the range of Tauc's fit, or to 0.2 eV above the cut if that is higher, ε₂ is capped by a curve of Tauc's form, (1 − cut/E)², which is scaled to meet the spectrum there, so that ε₂ falls to zero with no step. That shape is a choice. The cut, and the share of ε₂ that the cap keeps, are the whole glass's. A nearly gapless cell's index can be a fifth from the others'. The gap between a cell's HSE06 levels is left out where its gap at Γ in r²SCAN+rVV10 is under 0.25 eV, as such a cell may have a lower state with spin.", "check_against_measurements": "None of these values has been checked against measurements.", "atoms_in_the_cell": {"Ga": 22, "Se": 78}, "density_g_per_cm3": 4.51, "youngs_modulus_gpa": null, "mean_coordination": 2.68, "mean_bond_length_angstrom": 2.407, "formation_energy_ev_per_atom": -0.264, "refractive_index": 2.741, "tauc_gap_ev": 1.221, "bulk_modulus_gpa": null, "shear_modulus_gpa": null, "hse06_gap_between_levels_at_gamma_ev": null, "failures": ["It gave no response to a field. Its gap in r²SCAN is under 0.25 eV, at Γ or on a 2×2×2 mesh, which is too narrow for a response to a field."], "structure_relaxed_by_dft": {"cubic_cell_side_angstrom": 14.149, "positions_angstrom": {"Ga": [[13.593, 6.144, 0.187], [12.804, 8.288, 3.525], [1.076, 10.373, 4.914], [4.029, 2.624, 2.774], [4.2, 0.931, 13.718], [8.091, 6.002, 10.227], [4.234, 5.059, 6.133], [10.845, 7.881, 9.285], [10.419, 1.681, 1.323], [2.956, 5.518, 0.143], [5.618, 7.948, 8.708], [0.624, 13.222, 8.959], [13.809, 10.193, 13.162], [3.111, 10.571, 8.542], [13.096, 6.95, 11.427], [11.721, 11.195, 9.608], [4.688, 9.134, 5.933], [11.512, 0.367, 7.969], [4.597, 6.035, 11.326], [13.763, 13.176, 5.316], [5.8, 5.458, 2.568], [0.599, 2.709, 1.418]], "Se": [[11.987, 4.765, 3.048], [1.806, 12.599, 4.576], [1.773, 1.136, 13.836], [3.078, 11.138, 13.644], [2.963, 12.934, 8.713], [12.864, 0.231, 3.444], [12.719, 7.169, 5.647], [1.09, 5.116, 1.639], [5.037, 12.811, 6.3], [5.812, 6.956, 6.423], [5.561, 10.05, 3.909], [9.828, 2.682, 3.652], [8.346, 0.02, 10.063], [9.199, 5.627, 12.342], [2.595, 5.035, 12.054], [7.163, 8.279, 10.601], [3.124, 1.91, 6.671], [0.882, 3.602, 6.205], [12.026, 2.084, 4.57], [4.395, 12.988, 12.213], [1.864, 1.807, 3.226], [5.52, 3.806, 4.381], [5.535, 10.261, 7.936], [12.909, 10.893, 5.977], [1.977, 5.479, 5.355], [8.648, 2.406, 14.006], [4.974, 0.896, 5.496], [0.519, 7.967, 13.054], [11.778, 6.88, 1.737], [13.248, 7.537, 9.154], [3.774, 7.72, 0.708], [11.683, 10.342, 11.958], [9.707, 13.597, 1.857], [10.036, 9.986, 8.539], [4.741, 4.011, 0.884], [0.858, 8.977, 3.008], [2.329, 9.145, 6.613], [3.447, 7.241, 9.413], [13.901, 11.012, 8.553], [10.222, 13.179, 6.445], [12.736, 3.303, 9.363], [11.36, 13.496, 10.163], [13.512, 11.285, 1.105], [4.298, 3.538, 7.963], [10.796, 2.653, 8.172], [6.696, 11.928, 4.898], [13.897, 0.282, 10.881], [2.439, 12.192, 1.685], [13.846, 0.518, 7.195], [8.187, 0.978, 4.139], [2.659, 9.25, 10.483], [10.374, 12.895, 13.86], [1.678, 1.625, 11.503], [11.627, 10.508, 3.679], [1.363, 11.593, 12.087], [9.623, 3.316, 12.098], [5.421, 2.387, 12.3], [5.339, 0.702, 1.682], [8.944, 7.952, 3.972], [5.753, 7.771, 12.536], [9.519, 6.145, 8.366], [10.843, 7.998, 11.895], [6.669, 12.618, 12.85], [4.266, 7.237, 2.975], [8.461, 0.585, 6.42], [11.161, 5.523, 5.106], [7.984, 5.798, 1.691], [14.038, 4.795, 8.148], [7.696, 12.041, 10.833], [12.986, 4.85, 12.466], [9.499, 10.033, 4.724], [6.107, 4.706, 10.0], [4.628, 12.587, 2.325], [12.694, 13.109, 13.941], [8.012, 8.117, 1.757], [4.651, 1.08, 10.498], [6.436, 0.817, 8.955], [12.518, 2.558, 0.53]]}}, "notes_on_the_results": {"why_null": "Values of hse06_gap_between_levels_at_gamma_ev that aren't known to be sound are left out. Values of youngs_modulus_gpa, bulk_modulus_gpa and shear_modulus_gpa that aren't known to be sound are left out."}, "run_times": ["melt and quench on a learned NEP in LAMMPS, and an anneal on PET-MAD-S 1.6, of which only 4 hot melts are used here, 6 runs (100 atoms): 743 to 1,315 s each on 4 vCPUs (AMD EPYC, Intel Xeon).", "r²SCAN+rVV10 dynamics in the DFT code, for one of a quench's four stages, 16 runs (100 atoms): 167 to 242 s each on one H100.", "r²SCAN+rVV10 relaxation, 4 runs (100 atoms): 108 to 417 s each on 8 vCPUs (AMD EPYC, Intel Xeon).", "r²SCAN optical spectrum and HSE06 levels in the DFT code, 4 runs (100 atoms): 126 to 255 s each on 16 vCPUs (AMD EPYC, Intel Xeon).", "r²SCAN+rVV10 elastic constants in the DFT code, with the ions' moves proposed by the learned potential PET-MAD-S 1.6, 4 runs (100 atoms): 175 to 422 s each on 16 vCPUs (AMD EPYC, Intel Xeon).", "r²SCAN response to a field in the DFT code (100 atoms): 25 s on one H100.", "r²SCAN+rVV10 force constants in the DFT code, along moves proposed by the learned potential PET-MAD-S 1.6 (100 atoms): 158 s on 16 vCPUs (AMD EPYC)."]}